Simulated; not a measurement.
{"formula": "Ba2Sr2Bi2O", "space_group": "I4/mmm", "property": "lattice thermal conductivity", "of": {"temperature_K": 300}, "method": {"name": "the phonons' Boltzmann equation with three-phonon, four-phonon and isotope scattering, and wave-like tunnelling between branches, on forces from r²SCAN+rVV10", "program": "The DFT code, phono3py 4.13 and FourPhonon 1.3, with our own scripts for the force constants", "known_error": "In our tests near 300 K, some in PBEsol, crystals that were too anharmonic for this method or had imaginary modes came out at 0.3 to 4 times the measured value."}, "notes": ["The crystal is taken as perfectly ordered, and any mixing of its elements on one kind of site, as in a solid solution, would usually lower the conductivity, and greatly if their masses differ widely.", "Wavevectors q are in the reciprocal axes of the conventional cell.", "The vibrations are calculated without spin–orbit coupling, which can shift them with such heavy atoms.", "The remaining notes are on the crystal's structure and ground state.", "The ground state's two gaps alone don't show whether spin–orbit coupling has inverted the bands.", "Without spin–orbit coupling, the gap in r²SCAN+rVV10 of a compound of Pb, Bi or Po can be far wider than the real one, as it is in PbTe and Bi₂Te₃.", "With spin–orbit coupling a gap in r²SCAN+rVV10 is usually too narrow, unless the bands are inverted, so it needn't be nearer the real one than the gap without."], "caution": "Some of these results are doubtful; see the notes after them.", "values": {"conductivity_W_per_m_K": null}, "structure": {"cell": {"a": 5.103, "c": 18.11}, "sites": [["Ba", "4e", 0, 0, 0.1662], ["Sr", "4c", 0, 0.5, 0], ["Bi", "4e", 0, 0, 0.3664], ["O", "2a", 0, 0, 0]], "relaxed_in": "r²SCAN+rVV10", "starting_structure": "a calculated one, made by putting other elements into a structure from the Materials Project or the Crystallography Open Database and relaxing it with the learned potential PET-OMat"}, "ground_state": {"method": "r²SCAN+rVV10", "program": "dft", "energy_above_hull_meV_per_atom": 0, "magnetic_order": "none"}, "notes_on_the_results": {"notes": ["The conductivity isn't settled, since at 300 K the calculated widths of its phonons are on average 12.2% of their frequencies, and we trust this perturbation theory only up to 8%. Without four-phonon scattering, whose calculated rates are unsure once they are so high, the mean width would be 3.2%. The fitted force constants give no imaginary phonon.", "The solution itself came to 1.33 W/(m K), as a mean over directions. That and the figures below may be far off, and count as no values. In our tests, crystals that were too anharmonic mostly came out at 0.4 to 0.9 times their measured conductivities, but CuI at 4 times. The force constants were fitted to the forces in 98 randomly displaced supercells, with Born charges found by perturbation theory with r²SCAN.", "By direction, the solution came to 1.68 W/(m K) in the plane of a and b, and 0.63 along c.", "The heat capacity is 1.19 MJ/(m³ K). In displacements as large as classical thermal motion's, the cubic forces are 17% of the harmonic ones. The strongest bonds set that figure, which says little of a loosely held atom. Over all the modes, most of which carry little heat, the phonons' widths are on average 12.2% of their frequencies, and would be 3.2% without four-phonon scattering. Four-phonon collisions make 26% of the scattering of those that carry the heat.", "Half of the heat is carried by phonons below 51 cm⁻¹, and nine tenths below 139, in a spectrum that reaches 344. Half is carried by free paths of over 7.5 nm, in modes that hold 2.8% of the heat capacity. Half is carried by phonons that are faster than 1.7 km/s, and half by those that live longer than 7.4 ps. These medians follow whichever modes still carry the heat, so more scattering can raise them. Those figures are of the mean over directions. In the worst one, half of the heat is carried by modes that hold 0.10% of the heat capacity, and the carriers' velocities have a median component that way of 1.3 km/s, and their lifetimes a median of 16 ps. In the best, those are 2.5%, 1.4 km/s and 6.2 ps.", "By frequency, in steps of 50 cm⁻¹ from zero, the shares of the heat are 49, 29, 14, 3, 1 and 3%, with 2% above 300. By branch, counted from the lowest at each wavevector, the first 6 carry 21, 20, 10, 6, 4 and 5%, and the other 15 together 35%.", "These are the 8 modes with the largest shares of the heat on this mesh of 1,350 wavevectors, each with its number of equivalent wavevectors, its frequency, speed and lifetime, and their joint share: branch 1 at q = (1/15, 0, 0), ×4, 8 cm⁻¹, 1.8 km/s, 250 ps, 5.4%; branch 2 at q = (1/15, 0, 1/3), ×8, 15 cm⁻¹, 2.1 km/s, 47 ps, 3.3%; branch 2 at q = (1/15, 0, 0), ×4, 11 cm⁻¹, 2.5 km/s, 57 ps, 2.4%; branch 1 at q = (0, 0, 1/3), ×2, 10 cm⁻¹, 1.6 km/s, 170 ps, 2.3%; branch 2 at q = (0, 0, 1/3), ×2, 10 cm⁻¹, 1.6 km/s, 170 ps, 2.3%; branch 3 at q = (1/15, 0, 0), ×4, 15 cm⁻¹, 3.5 km/s, 26 ps, 2.1%; branch 1 at q = (1/15, 1/15, 0), ×4, 11 cm⁻¹, 1.8 km/s, 96 ps, 1.9%; branch 1 at q = (2/15, 1/15, 0), ×8, 18 cm⁻¹, 1.9 km/s, 34 ps, 1.3%. The modes nearest Γ also stand for the longer waves that the mesh misses, so their shares, and those of the lowest frequencies, depend on the mesh. The four-phonon rates are sampled at random, so the lifetime and share of a mode that is scattered mostly that way can be far off.", "It would be 75% higher without four-phonon scattering, the same with one isotope of each element, and 1% lower by relaxation times, which treat every collision as resisting the flow. The rise without four-phonon scattering is more than those collisions' share suggests, partly since it rests on modes with little other scattering, which are sampled coarsely. Tunnelling between modes gives 10% of it, or 0.13 W/(m K), which is left out of the shares of the heat above. Our own correction for the longest sound waves, which phono3py's mesh samples poorly, gives 9% of the conductivity. In grains of 100 nm, whose walls scatter every phonon, it is 1.05 W/(m K), or 79% as much. That includes 0.13 W/(m K) of tunnelling, which was calculated again with the walls' scattering added to the modes' widths. Of the heat in those grains, tunnelling aside, half is carried below 64 cm⁻¹ and nine tenths below 157, and the lowest three branches carry 39%. With tunnelling, the conductivity within such a grain is 1.37 W/(m K) along a, 1.37 along b and 0.42 along c. Tunnelling isn't calculated again for the mean values without four-phonon scattering and with one isotope of each element, but is held at 0.13 W/(m K).", "By the fitted force constants, the lowest optical mode at Γ is 48 cm⁻¹, moving the atoms mostly along c, with 60% of its kinetic energy on Ba, 20% on O and 14% on Bi; and the lowest mode of the waves that double the cell, at the zone-boundary point q = (0, 0, 1), is 23 cm⁻¹, moving the atoms mostly perpendicular to c, with 54% of its kinetic energy on Bi, 22% on Ba and 22% on Sr. Under 40 cm⁻¹ the fit can be off by tens of cm⁻¹, and can hide a weak instability. A mode can be low because its atoms are heavy, so these shares needn't show which atom is held most loosely.", "At 300 K its phonons are strongly damped. Heat then also shifts their frequencies, which is left out, and can change the value by a third or more.", "A separate calculation of its harmonic spectrum, by frozen waves, found no imaginary mode at its own wavevectors."]}, "run_times": {"this_property": ["Drawing of randomly displaced supercells: 1 s on 4 vCPUs (Intel Xeon).", "r²SCAN+rVV10 single point, 86 runs: from 10 s (28 atoms, 2×2×2 k-mesh) to 22 s (35 atoms, 2×2×2 k-mesh) on 16 vCPUs (AMD EPYC), summing to 21 min.", "r²SCAN+rVV10 single point, 16 runs (21 atoms, 12 k-points): 23 to 33 s each on 4 vCPUs (AMD EPYC), summing to 7.3 min.", "r²SCAN DFPT permittivity and Born charges with their ground state (7 atoms, 200 k-points, further k-points of its own for the field's response): 29 s on 16 vCPUs (AMD EPYC).", "phono3py and FourPhonon, phonon Boltzmann transport with three-phonon scattering and randomly sampled four-phonon processes, after a fit of force constants to given forces (7 atoms, 1,350 three-phonon q-points): 3.2 min on 16 vCPUs (Intel Xeon).", "Together these used 7.0 vCPU-hours."]}}